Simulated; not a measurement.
{"formula": "SrLaY2Co", "space_group": "P4/mmm", "property": "relaxed structure and formation energy", "method": {"name": "r²SCAN", "program": "dft", "known_error": "On magnetic metals in our tests, it missed measured formation enthalpies by 0.08 eV per atom and volumes by 2% on average. Its competing phases and elements may have used any of our builds. Put on one zero, their energies agreed within 0.13 meV per atom in nine of ten, but about one magnetic run in fifty ended in another state."}, "notes": ["A learned potential took the relaxation's first steps, and DFT finished it. No distortion of lower symmetry was looked for, except any that an order of spins or orbitals brings, so the crystal may be unstable against one.", "The hull is built from a list of measured and predicted phases of these elements, in the same method. Most of those were relaxed by a learned potential and then loosely by DFT, which in a few left the potential's cell as it was.", "In our tests the cohesive energies of 22 transition metals missed by 0.4 eV per atom on average, and a compound carries its elements' errors in proportion.", "The states at the Fermi level are averaged over about 0.1 eV.", "Our list of phases has no other structure of this formula, so none was compared.", "r²SCAN puts the magnetic metals Cr, Fe and Co too low in energy beside many of their compounds, so one that has been made can seem unstable, most of all where that element is among its competing phases. In our tests, the formation energies of CoSb, Co₂P, Zr₂Co, HfCo₂, FeGe, FeSi and Cr₃Si lay about 0.1 to 0.2 eV per atom above measured ones, but those of Pt's alloys with Cr or Fe (CrPt₃, FePt, FePt₃ and Fe₃Pt) lay about as far below."], "caution": "Some of these results are doubtful; see the notes after them.", "values": {"formation_energy_eV_per_atom": 0.044, "energy_above_hull_meV_per_atom": 91, "cohesive_energy_eV_per_atom": 3.7, "band_gap_eV": 0.0, "states_at_fermi_level_per_eV_per_atom": 0.81, "unenhanced_sommerfeld_coefficient_mJ_per_K2_per_mol_of_atoms": 1.91, "density_g_per_cm3": 4.61, "volume_Å3_per_atom": 33.41, "magnetic_order": "antiferromagnetic", "kind_of_order_is_decided_in_this_method": true, "net_moment_μB_per_formula_unit": 0.0, "dimensions_of_bonding": 3, "is_polar": false, "nearest_neighbours_Å": {"La–Co": 2.7, "Y–Co": 2.78, "Sr–Y": 3.88}, "neighbours": {"Sr": "8 Y at 3.88 Å and 4 La at 3.93 Å [cuboctahedron]", "La": "2 Co at 2.70 Å (180° apart), 8 Y at 3.88 Å and 4 Sr at 3.93 Å", "Y": "2 Co at 2.78 Å (180° apart), 4 Sr at 3.88 Å and 4 La at 3.88 Å", "Co": "2 La at 2.70 Å and 4 Y at 2.78 Å"}, "shortest_distances_of_other_pairs_Å": {"Y–Y": 3.93}, "lowest_mixture_of_other_formulas": [{"formula": "YCo", "space_group": "R-3m", "share_of_atoms": 0.3, "formation_energy_eV_per_atom": -0.116, "structure_is_from": "the Materials Project"}, {"formula": "La4Co", "space_group": "I4_1/amd", "share_of_atoms": 0.25, "formation_energy_eV_per_atom": -0.05, "structure_is_from": "Alexandria"}, {"formula": "Y", "share_of_atoms": 0.25}, {"formula": "Sr", "share_of_atoms": 0.2}], "energy_above_that_mixture_meV_per_atom": 91}, "structure": {"cell": {"a": 5.56, "c": 5.403}, "sites": [["Sr", "1a", 0, 0, 0], ["La", "1c", 0.5, 0.5, 0], ["Y", "2e", 0, 0.5, 0.5], ["Co", "1d", 0.5, 0.5, 0.5]], "relaxed_in": "r²SCAN", "before_relaxation": {"source": "a calculated one from the Alexandria database", "space_group": "P4/mmm", "cell": {"a": 5.534, "c": 5.392}, "sites": [["Sr", "1a", 0, 0, 0], ["La", "1c", 0.5, 0.5, 0], ["Y", "2e", 0, 0.5, 0.5], ["Co", "1d", 0.5, 0.5, 0.5]]}}, "notes_on_the_results": {"notes": ["The formation energy is relative to fcc Sr (ferromagnetic in r²SCAN, unlike the real metal; the moments lower that metal by about 8 meV per Sr atom), double hcp La, hcp Y (ferromagnetic in r²SCAN, unlike the real metal; the moments lower that metal by about 40 meV per Y atom) and ferromagnetic fcc Co (lower in r²SCAN than its usual form).", "Only some starts reach its moments, and DFT often gives such a metal moments that the real one lacks, so this one's may not be real."]}, "run_times": {"relaxation_and_ground_state": ["The learned potential PET-OMat, first guess at the structure, which DFT may not use (5 atoms): 11 s on 4 vCPUs (AMD EPYC).", "r²SCAN single point, 18 runs: from 7 s (5 atoms, 250 k-points, light settings) to 88 s (10 atoms, 144 k-points, spin-polarised, light settings) on 4 vCPUs (AMD EPYC), summing to 7.8 min.", "r²SCAN single point (10 atoms, 294 k-points, spin-polarised): 18 s on 16 vCPUs (AMD EPYC).", "r²SCAN relaxation, 3 runs (spin-polarised, 5 steps): from 13 s (5 atoms, 250 k-points) to 17 s (10 atoms, 128 k-points) on 16 vCPUs (AMD EPYC), summing to 44 s.", "r²SCAN relaxation (5 atoms, 250 k-points, 5 steps): 10 s on 4 vCPUs (AMD EPYC).", "r²SCAN single point with band energies (10 atoms, 294 k-points, bands at 85 k-points, spin-polarised): 28 s on 16 vCPUs (AMD EPYC).", "Together these used 56 vCPU-minutes."]}}